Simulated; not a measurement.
{"reaction": "InCl2(Me-amd) → InCl(Me-amd) + Cl", "what": "Loss of Cl from dichloro(N,N'-dimethylacetamidinato)indium as a radical, in the gas", "ligands": {"Me-amd": "N,N'-dimethylacetamidinato"}, "about": "Each species is calculated as one uncharged molecule in vacuum, in its lowest form found, whatever its form in a real solid, liquid or vapour. Molecules are chosen to fill series, and some have never been made.", "series": ["Loss of Cl from MCl2(Me-amd) as a radical, in the gas", "Loss of Cl from InCl2Z as a radical, in the gas"], "method": {"program": "The DFT code, in Gaussian basis sets, with all electrons and scalar relativity (X2C).", "structures": "Shapes, conformers and spins were searched with the learned potential OrbMol-v2. The lowest few of each spin were then relaxed in PBE0-D3(BJ), which also gave the harmonic vibrations. That used x2c-TZVPPall on C and H, and the energies' basis on other atoms.", "energies": "Single points on those structures, each with a search for lower electronic states, in x2c-TZVPPall (quadruple zeta from K on) with added diffuse functions, and with no counterpoise correction. Open shells are unrestricted, and so is a singlet where that lowers it. Each species has the spin that is lowest in ωB97M-V, which is the main method. ωB97M(2) is a double hybrid.", "CCSD(T)": "On restricted Hartree–Fock orbitals, in x2c-TZVPPall, plus MP2's change on going to x2c-QZVPPall with added diffuse functions. Hf to Hg instead have cc-pwCVTZ-PP and cc-pwCVQZ-PP, with core potentials. The valence is correlated, with any shells just under it, and the rest is frozen. It isn't extrapolated to a complete basis.", "thermal_terms": "An ideal gas at 1 bar, of rigid rotors with PBE0-D3(BJ)'s unscaled harmonic vibrations. The entropy of modes under about 100 cm⁻¹ is damped by Grimme's formula. Only one conformer counts, so entropies and free energies of floppy molecules are rough. All the methods share these terms, and the spin–orbit shift.", "charges_and_bond_orders": "Intrinsic charges and spin populations come from the DFT code's own form of intrinsic atomic orbitals, and bond orders are Wiberg–Mayer indices in similar orbitals.", "spin_orbit_coupling": "Its shift is that of self-consistent two-component PBE0, in a triple-zeta basis with spin–orbit core potentials on heavy atoms. A light degenerate radical has its first-order lowering instead, and a free F, Cl or Br atom has its hydride's shift plus that lowering (an atom's from the DFT code's built-in PBE atom)."}, "check_against_measurements": "This reaction counts as unchecked, as the check had too few cases like it. On 36 measured main-group bond enthalpies (nearly all to H, halogens or alkyls, and none of them to Ga or In), ωB97M-V is off by a mean of 10 kJ/mol (3.1%), and passes the marks that were set beforehand.", "check_of_the_search": "Of 139 random reactions that were searched again, with 2.5 times the effort and other random starts, 0 of 263 species and 2 of 32 saddles came out over 4 kJ/mol lower. The largest fall in a barrier was 41 kJ/mol (13%). The reaction enthalpies moved by a mean of 0.1 kJ/mol (0.04%). That leaves out 1 whose repeat hadn't ended.", "products_less_reactants": {"enthalpy_at_298_K_kJ_per_mol": {"ωB97M-V": 397.9, "PBE0-D3(BJ)": 389.3, "r²SCAN-D4": 387.2, "ωB97M(2)": 395.6, "CCSD(T)": 390.1}, "agreement": "The 5 values agree on its sign. They span 11 kJ/mol, or 3% of ωB97M-V's.", "its_parts_kJ_per_mol": {"ωB97M-V electronic energy": 404.9, "spin–orbit shift": -3.6, "PBE0-D3(BJ) zero-point energy": -4.9, "heating to 298 K": 1.6}, "PBE0-D3(BJ)_entropy_at_298_K_J_per_mol_K": 140, "ωB97M-V_Gibbs_energy_at_1_bar_kJ_per_mol": {"298 K": 356, "500 K": 326, "700 K": 296}, "D3(BJ)_dispersion's_part_of_PBE0's_value_kJ_per_mol": 6.3}, "the_broken_bond_in_PBE0-D3(BJ)": {"ligand": "Cl", "distances_Å": {"In–Cl": 2.327}, "bond_order": 0.86, "relaxed_force_constant_N_per_m": 204, "ligand's_intrinsic_charge_e": -0.4, "ligand's_Bader_charge_e": -0.61, "electronic_energy_to_part_the_unrelaxed_fragments_kJ_per_mol": 401, "their_relaxation_afterwards_kJ_per_mol": {"the rest": -6, "the ligand": 0}}, "ceilings_on_the_rate": {"method": "A rough ceiling, as no path was searched: the equilibrium constant, times the rate at which the two products would rejoin if every collision of hard spheres 5 Å across did so, and at most kT/h. A barrier to rejoining, a change of spin or the need to line up makes the real rate lower, perhaps by powers of ten. It's the forward rate alone, in the high-pressure limit, so a small molecule at a reactor's pressure can be far slower, and a surface far faster. The rates aren't checked against measurements, and an error of 10 kJ/mol changes one 8-fold at 300 °C. The methods share their entropies, whose error can be tenfold too, and isn't in the spread.", "200 °C": {"log10_of_the_rate_per_s": {"ωB97M-V": -26.6, "PBE0-D3(BJ)": -25.7, "r²SCAN-D4": -25.4, "ωB97M(2)": -26.4, "CCSD(T)": -25.8}, "spread_across_methods_in_powers_of_ten": 1.2, "in_ωB97M-V": {"set_by": "the products' parting", "ΔH_kJ_per_mol": 398, "log10_of_the_prefactor_of_exp(−ΔH/RT)_per_s": 17.3}}, "300 °C": {"log10_of_the_rate_per_s": {"ωB97M-V": -18.9, "PBE0-D3(BJ)": -18.1, "r²SCAN-D4": -18.0, "ωB97M(2)": -18.7, "CCSD(T)": -18.2}, "spread_across_methods_in_powers_of_ten": 1.0, "in_ωB97M-V": {"set_by": "the products' parting", "ΔH_kJ_per_mol": 398, "log10_of_the_prefactor_of_exp(−ΔH/RT)_per_s": 17.3}}, "400 °C": {"log10_of_the_rate_per_s": {"ωB97M-V": -13.5, "PBE0-D3(BJ)": -12.9, "r²SCAN-D4": -12.7, "ωB97M(2)": -13.3, "CCSD(T)": -12.9}, "spread_across_methods_in_powers_of_ten": 0.8, "in_ωB97M-V": {"set_by": "the products' parting", "ΔH_kJ_per_mol": 398, "log10_of_the_prefactor_of_exp(−ΔH/RT)_per_s": 17.3}}}, "species": [{"species": "InCl2(Me-amd)", "name": "dichloro(N,N'-dimethylacetamidinato)indium", "formula": "C4H9Cl2InN2", "spin": "singlet", "starts_relaxed": {"by the learned potential": 24, "by DFT, until clearly higher": 1}, "in_PBE0-D3(BJ)": {"bonds_to_the_centre": [{"ligand": "Cl", "count": 2, "distances_Å": {"In–Cl": 2.327}, "bond_order": 0.86, "relaxed_force_constant_N_per_m": 204, "ligand's_intrinsic_charge_e": -0.4}, {"ligand": "Me-amd", "count": 1, "binds": "by 2 of its 2 possible donor atoms", "distances_Å": {"In–N": [2.163, 2.167]}, "sum_of_those_bonds'_orders": 0.99, "ligand's_intrinsic_charge_e": -0.24}], "angles_degrees": {"Cl–In–Cl": [116], "Cl–In–N": [117], "N–In–N": [62]}, "centre's_charge_e": {"intrinsic": 1.04, "Bader": 1.69}, "dipole_moment_D": 6.56, "highest_filled_level_eV": -6.76, "orbital_gap_eV": 5.57, "zero_point_energy_kJ_per_mol": 350.5, "entropy_at_298_K_J_per_mol_K": 482, "strongest_harmonic_infrared_bands_[cm⁻¹,km/mol]": [[370, 138], [1439, 128], [1595, 426], [3012, 153], [3068, 56]], "atoms_Å": "In 0.000 0.000 0.000; Cl -1.496 1.779 0.111; Cl 2.049 0.308 1.058; C 0.373 -1.131 -3.217; N 0.003 -1.163 -1.828; C -0.581 -2.192 -1.238; C -0.934 -3.458 -1.942; N -0.843 -1.992 0.043; C -1.472 -2.968 0.889; H 0.754 -0.140 -3.457; H 1.166 -1.849 -3.453; H -0.476 -1.324 -3.880; H -1.999 -3.452 -2.189; H -0.371 -3.574 -2.865; H -0.751 -4.318 -1.300; H -2.428 -3.315 0.483; H -1.675 -2.518 1.859; H -0.835 -3.843 1.061"}}, {"species": "InCl(Me-amd)", "name": "chloro(N,N'-dimethylacetamidinato)indium", "formula": "C4H9ClInN2", "spin": "doublet", "⟨S²⟩_in_ωB97M-V": 0.753, "starts_relaxed": {"by the learned potential": 24, "by DFT, until clearly higher": 1}, "in_PBE0-D3(BJ)": {"bonds_to_the_centre": [{"ligand": "Cl", "count": 1, "distances_Å": {"In–Cl": 2.384}, "bond_order": 0.87, "relaxed_force_constant_N_per_m": 161, "ligand's_intrinsic_charge_e": -0.43}, {"ligand": "Me-amd", "count": 1, "binds": "by 2 of its 2 possible donor atoms", "distances_Å": {"In–N": [2.212, 2.216]}, "sum_of_those_bonds'_orders": 1.01, "ligand's_intrinsic_charge_e": -0.26}], "angles_degrees": {"Cl–In–N": [110], "N–In–N": [60]}, "centre's_charge_e": {"intrinsic": 0.69, "Bader": 1.14}, "centre's_intrinsic_spin_population": 0.74, "dipole_moment_D": 5.35, "highest_filled_level_eV": -5.67, "orbital_gap_eV": 2.72, "zero_point_energy_kJ_per_mol": 345.6, "entropy_at_298_K_J_per_mol_K": 458, "strongest_harmonic_infrared_bands_[cm⁻¹,km/mol]": [[316, 45], [1271, 48], [1436, 119], [1586, 349], [3002, 185]], "atoms_Å": "In 0.000 0.000 0.000; Cl -1.580 1.033 -1.456; C 1.766 -2.259 -1.958; N 0.845 -1.815 -0.950; C 0.066 -2.617 -0.248; C 0.047 -4.103 -0.401; N -0.719 -1.998 0.617; C -1.662 -2.685 1.451; H 1.266 -2.762 -2.793; H 2.534 -2.933 -1.562; H 2.281 -1.391 -2.370; H -0.964 -4.438 -0.642; H 0.327 -4.577 0.542; H 0.725 -4.442 -1.180; H -2.154 -1.962 2.101; H -1.188 -3.434 2.096; H -2.447 -3.187 0.873"}}, {"species": "Cl", "name": "chlorine atom", "formula": "Cl", "smiles": "[Cl]", "spin": "doublet", "⟨S²⟩_in_ωB97M-V": 0.752}], "run_times": ["search over shapes, conformers and spins, with the learned potential OrbMol-v2, 2 runs (17 to 18 atoms): 81 to 99 s each on 4 vCPUs (AMD EPYC).", "PBE0-D3(BJ) relaxations and vibrations, in the DFT code, 2 runs (17 to 18 atoms): 235 to 411 s each on 8 vCPUs (AMD EPYC).", "single points in four functionals, with PBE0's charges and bond orders, in the DFT code, 2 runs (17 to 18 atoms): 118 to 134 s each on 8 vCPUs (AMD EPYC).", "PBE0-D3(BJ) relaxations and vibrations, in the DFT code (1 atoms): 5 s on 4 vCPUs (Intel Xeon).", "single points in four functionals, with PBE0's charges and bond orders, in the DFT code (1 atoms): 7 s on 4 vCPUs (Intel Xeon).", "PBE0 single points without and with spin–orbit coupling, in the DFT code, 2 runs (17 to 18 atoms): 20 to 92 s each on 8 vCPUs (AMD EPYC).", "CCSD(T) in a triple-zeta basis, and MP2 in a quadruple-zeta one, in the DFT code, 2 runs (17 to 18 atoms): 327 to 1,129 s each on 32 vCPUs (AMD EPYC).", "CCSD(T) in a triple-zeta basis, and MP2 in a quadruple-zeta one, in the DFT code, in which at least one calculation stopped for want of memory (17 atoms): 217 s on 16 vCPUs (AMD EPYC).", "PBE0 single points without and with spin–orbit coupling, in the DFT code (2 atoms): 3 s on 4 vCPUs (AMD EPYC).", "CCSD(T) in a triple-zeta basis, and MP2 in a quadruple-zeta one, in the DFT code (1 atoms): 4 s on 4 vCPUs (AMD EPYC).", "PBE0-D3(BJ) single points of the two unrelaxed fragments, in the DFT code (17 atoms): 10 s on 8 vCPUs (AMD EPYC)."]}